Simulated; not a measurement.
{"compound": "Cu(C7H11N2)2", "formula": "C14H22CuN4", "g_per_mol": 309.9, "ligands_with_charges_guessed_from_their_bond_lengths": {"C7H11N2": "CC([NH-])=CC1=NCCC1, bound by 2 N"}, "crystal": "The start is a measured structure (at 173 K, Park and Marshall, 2005, doi:10.1021/ja051158s; COD 4119100). As it's used here, it's in P-1 and is made of molecules, with 2 C14H22CuN4 in a primitive cell.", "method": "Plane-wave PAW DFT in VASP 6.6.1, at 520 eV, without spin–orbit coupling. rev-vdW-DF2 relaxed the crystal, with its cell and in its starting symmetry unless a mode at Γ proved clearly unstable, and the free molecule. r²SCAN-D4, r²SCAN+rVV10 and, in all but the dearest crystals, PBE0-D4 are single points on those structures. The compound is taken to stay this crystal and to evaporate whole: melting, other crystal forms, the loss of a ligand and decomposition weren't calculated, so a value doesn't show that it can be sublimed. Each molecule is in a cube that keeps it over 9 Å from its images, with a dipole correction. The crystal's k-mesh is 2×2×2 for its energies, in a primitive cell of 7.6×8.7×10.7 Å. PBE0's exact exchange is cut off at 7 Å in both phases. No larger or smaller molecule was tried in the vapour. Every method shares rev-vdW-DF2's harmonic vibrations. The crystal has no thermal expansion or disorder, which overstates the entropy of sublimation and the pressure. The gas is ideal, with one conformer and any mirror image. Above its melting point the real pressure is the liquid's, which is lower. The vibrations come from finite differences, of 0.007 Å in the gas and 0.015 Å in the crystal, in a cell of 164 atoms at one k-point, with Phonopy and no dipole–dipole correction. Imaginary modes count as real, and none as under 8 cm⁻¹. By our own approximation, each group that can turn has a weak further spring, so that its entropy tends to a free rotor's and doesn't grow without limit.", "known_errors": ["In a check against measurements, rev-vdW-DF2 met our marks for enthalpies and temperatures, but missed our mark for changes between like compounds. They're mostly halides, carbonyls, cyclopentadienyls and β-diketonates, with no amide or alkoxide. Some vibrations, single points and gases' shapes were redone after its first scores.", "On 69 measured crystals the enthalpy's mean error was 13% in rev-vdW-DF2, 13% in r²SCAN-D4, 19% in r²SCAN+rVV10 and 11% in PBE0-D4, with biases of +8%, +3%, +17% and +3%. Part of that is the measurements', as two of one compound differ by 13% on average, in the 39 that have several. In rev-vdW-DF2 the change between 92 like pairs was off by 14 kJ/mol (81% of its mean size), with the right sign in 40 of the 53 changes of 10 kJ/mol or more.", "On 29, the kelvins at which a measured pressure is reached were off by 8%, 12%, 8% and 12%, in that order of methods, and the pressures by a mean 1.0, 1.6, 1.0 and 1.7 powers of ten. For the 16 metal-organics, hypothetical packings included, log10 of the calculated pressure over the measured one averaged +1.2, +1.9, +0.1 and +2.4, and 9 M(acac)3's entropies of sublimation were 12 to 20% too high, which r²SCAN+rVV10's high enthalpies offset.", "Hypothetical packings were off by 24% in 25 enthalpies and 15% in 6 temperatures, in rev-vdW-DF2. The worst temperature, ZrBr4's, was off by -44%.", "A second DFT program, our DFT code, repeated 44 early crystals' static energies on the same structures. It differed by a mean 1.5% in r²SCAN+rVV10, but was always lower in rev-vdW-DF2: by 4 to 7% for compounds with carbon, and by up to 18% for halides.", "In small crystals, 680 eV (six tested) or finer grids (five) moved the static energies by 0.6% at most. Another 3 Å on the least vacuum and the mesh's least repeat (eleven) moved them by up to 0.3%, or 2% in SbI3. A larger cell for the vibrations moved six crystals' entropies by up to 1.6%, and their lowest optical modes by up to 7%, but in 39 whose first cell had forces of over 0.04 eV/Å it moved the entropy by up to 6%, and in 17 of those a low mode by 10 to 58%. ", "For a random 30 early molecules of over 35 atoms, a longer search of the gas's shapes, from another seed, gained at most 0.6 kJ/mol (0.3% of the static energy). "], "spin": {"net_unpaired_electrons": "1", "about": "The lowest that was found in r²SCAN, for the molecule in its starting shape. It's held in both phases, with the crystal's molecules parallel.", "others_in_kJ_per_mol_above_it": {"3": 264}}, "sublimation": [{"change": "Cu(C7H11N2)2, crystal → Cu(C7H11N2)2, gas", "static_energy_kJ_per_mol": {"rev-vdW-DF2": 144.8, "r²SCAN-D4": 137.9, "r²SCAN+rVV10": 153.0, "PBE0-D4": 130.4, "range": "22.6 kJ/mol, 16% of their mean size"}, "enthalpy_at_298_K_kJ_per_mol": {"rev-vdW-DF2": 138.7, "r²SCAN-D4": 131.8, "r²SCAN+rVV10": 147.0, "PBE0-D4": 124.4, "range": "22.6 kJ/mol, 17% of their mean size"}, "entropy_at_298_K_and_1_bar_J_per_mol_K": 255, "zero_point_change_kJ_per_mol": -5.4}], "vapour_pressure_over_the_crystal": {"°C": [25, 125, 175, 225], "log10_Pa": {"r²SCAN-D4": [-4.8, 1.0, 2.9, 4.4], "r²SCAN+rVV10": [-7.4, -1.0, 1.1, 2.8], "PBE0-D4": [-3.5, 2.0, 5.2]}, "K_at_which_it_is_133_Pa_(1_Torr)": {"rev-vdW-DF2": 450, "r²SCAN-D4": 427, "r²SCAN+rVV10": 477, "PBE0-D4": 402, "range": "75 K, 17% of their mean size"}}, "parts_of_the_first_static_energy_kJ_per_mol": {"parting_the_rigid_molecules_in_rev-vdW-DF2": 152.2, "their_relaxing_in_the_gas_in_rev-vdW-DF2": -7.4, "the_D4_term_of_r²SCAN-D4": 85.1, "the_D4_term_of_PBE0-D4": 143.8}, "in_rev-vdW-DF2": {"mean_bonds_Å": {"measured": {"Cu–N": 1.947}, "relaxed_crystal": {"Cu–N": 1.966}, "gas": {"Cu–N": 1.952}}, "crystal": {"density_g_per_cm3": 1.492, "short_contacts_between_molecules_Å": {"C···H": 2.61, "N···H": 2.62, "H···H": 2.18, "Cu···C": 3.69}, "lowest_optical_modes_at_Γ_cm-1": "29 33 44 44 53 60 72 73 80 80 90 95", "space_group": "P-1", "hall_symbol": "-P 1", "cell_Å_and_degrees": [7.591, 8.703, 10.72, 77.214, 87.365, 87.926], "fractional_sites": "Cu 0.7933 0.2514 0.5415; N 0.8634 0.4217 0.3985; N 0.8320 0.0766 0.6879; N 0.7571 0.1111 0.4233; N 0.7065 0.3902 0.6561; C 0.8078 0.3026 0.2227; C 0.7075 0.1920 0.8566; C 0.8537 0.4307 0.2735; C 0.7824 0.0647 0.8103; C 0.7645 0.1532 0.2962; C 0.6795 0.3444 0.7820; C 0.8868 0.5868 0.1818; C 0.8063 0.9087 0.9044; C 0.7237 0.0172 0.2356; C 0.6161 0.4804 0.8415; C 0.7252 0.9410 0.4653; C 0.6645 0.5603 0.6145; C 0.6515 0.8926 0.3489; C 0.6642 0.6248 0.7366; H 0.8038 0.3201 0.1188; H 0.6765 0.1738 0.9591; H 0.8961 0.5271 0.4176; H 0.8816 0.9724 0.6698; H 0.9761 0.6592 0.2214; H 0.7612 0.6543 0.1626; H 0.9440 0.5703 0.0892; H 0.9011 0.8298 0.8668; H 0.6792 0.8484 0.9255; H 0.8528 0.9262 0.9959; H 0.6298 0.0526 0.1582; H 0.8467 0.9756 0.1930; H 0.4719 0.4754 0.8607; H 0.6771 0.4760 0.9336; H 0.6340 0.9183 0.5498; H 0.8516 0.8772 0.4935; H 0.7629 0.6178 0.5426; H 0.5343 0.5778 0.5698; H 0.6903 0.7714 0.3430; H 0.5063 0.8992 0.3540; H 0.7981 0.6623 0.7496; H 0.5715 0.7254 0.7343"}, "gas": {"Cu(C7H11N2)2": {"search": "The learned potential OrbMol-v2 relaxed 16 shaken starts, with any groups turned, and no other isomer tried. DFT relaxed the shape that it has in the crystal's start, and the potential's lowest. They ended within 0.3 kJ/mol.", "ligand_atoms_at_bonding_distance": "Cu has 4 N", "dipole_D_in_r²SCAN": 0.4, "symmetry_within_0.3_Å": {"symmetry_number": 1, "is_chiral": true}, "lowest_modes_cm-1": "32 34 46 49 51 91 98 114 131 149 170 179", "structure_Å": "Cu -0.110 0.141 0.038; N -1.261 -0.558 1.438; N 0.423 1.623 -1.098; N -1.111 -0.824 -1.345; N 1.498 0.328 1.148; C -2.715 -1.933 0.116; C 2.431 2.286 0.035; C -2.272 -1.413 1.342; C 1.474 2.427 -0.979; C -2.152 -1.620 -1.130; C 2.421 1.271 1.004; C -2.966 -1.850 2.613; C 1.640 3.540 -1.990; C -2.719 -2.152 -2.436; C 3.544 1.106 2.014; C -0.888 -0.664 -2.790; C 1.883 -0.593 2.230; C -1.578 -1.880 -3.425; C 2.910 0.186 3.065; H -3.554 -2.629 0.127; H 3.257 2.997 0.062; H -1.047 -0.303 2.405; H -0.144 1.830 -1.923; H -3.288 -0.974 3.198; H -2.276 -2.435 3.243; H -3.848 -2.470 2.403; H 1.720 3.125 -3.008; H 2.537 4.141 -1.791; H 0.764 4.208 -1.973; H -3.016 -3.208 -2.365; H -3.624 -1.573 -2.697; H 4.405 0.620 1.519; H 3.896 2.070 2.409; H 0.188 -0.596 -3.010; H -1.359 0.278 -3.144; H 1.004 -0.917 2.806; H 2.329 -1.507 1.791; H -1.917 -1.696 -4.454; H -0.881 -2.734 -3.438; H 2.390 0.789 3.827; H 3.633 -0.465 3.577"}}}, "run_times": ["r²SCAN single point on a molecule, to choose its spin, in VASP, 2 runs (41 atoms): 100 to 1,360 s each on 16 vCPUs (AMD EPYC, Intel Xeon).", "rev-vdW-DF2 relaxation of a crystal and its cell in VASP (82 atoms): 2,800 s on 16 vCPUs (AMD EPYC).", "rev-vdW-DF2 force constants of a crystal by finite differences in VASP, 5 runs (164 atoms): 4,406 to 8,056 s each on 16 vCPUs (AMD EPYC, Intel Xeon).", "phonons and free energies from the force constants, in Phonopy (82 atoms): 3 s on 4 vCPUs (Intel Xeon).", "single points on a crystal, up to r²SCAN+rVV10, in VASP (82 atoms): 645 s on 16 vCPUs (AMD EPYC).", "single points on a crystal, up to PBE0, in VASP (82 atoms): 4,141 s on 32 vCPUs (AMD EPYC).", "rev-vdW-DF2 single point on a molecule in its crystal's shape, in VASP (41 atoms): 911 s on 16 vCPUs (Intel Xeon).", "a search of a molecule's shapes, with the learned potential OrbMol-v2 (41 atoms): 58 s on 8 vCPUs (AMD EPYC).", "rev-vdW-DF2 relaxation of a molecule in VASP, 2 runs (41 atoms): 954 to 1,174 s each on 16 vCPUs (AMD EPYC).", "rev-vdW-DF2 force constants of a molecule by finite differences in VASP, 6 runs (41 atoms): 3,357 to 4,628 s each on 16 vCPUs (AMD EPYC, Intel Xeon).", "single points on a molecule, up to r²SCAN+rVV10, in VASP (41 atoms): 784 s on 16 vCPUs (AMD EPYC).", "single points on a molecule, up to PBE0, in VASP (41 atoms): 636 s on 16 vCPUs (AMD EPYC)."]}